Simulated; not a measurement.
{"material": "amorphous SiO₂/largely crystalline HfO₂ with an oxide layer of 75% Ta and 25% Pr", "family": "dipole layers between amorphous silica and largely crystalline hafnia", "design": {"dopant": "Pr", "codopant": "Ta", "share": 75}, "added_cations_1e14_per_cm2": {"Pr": 1.81, "Ta": 5.44}, "method": "Learned potentials made this structure. NEP89 quenched the two films, and PET-MAD relaxed them, and then, with every mass set to 25 u, melted the middle of the stack at 5000 K, held it at 3200 K for 4.5 ps, cooled it to 1400 K in 9 ps and then to 100 K, and relaxed it. r²SCAN in our DFT code at 500 eV (PAW, Γ point, dipole correction) then relaxed it for up to 12 steps, towards 0.12 eV/Å. Atoms tagged 0 stayed where the potentials put them, and those tagged 2 moved as one body. The undoped stacks' and crystalline oxides' values were calculated beforehand in our DFT code, with the same PAW files. A threshold shift is the vacuum step of a blank, which is the same stack with a layer of HfO₂, less this stack's. The learned potential is poor for open 4f shells, so it melted La in place of Pr, and only the DFT relaxation tells the two apart. There Pr is trivalent, with its 4f electrons held in the core, so their levels are left out of the gap.", "check_against_measurements": "This method missed its check: for six elements, differences between mean shifts were 0.32 V off, where 0.25 was allowed and predicting no change gives 0.44. That supports a large change's direction, and not its size. The other quantities are unchecked. No measured shift was compared for Pr.", "limits": "There is no silicon channel, gate metal or fixed charge, and the layer was put at the interface by hand. The potentials have no explicit long-range electrostatics. PET-MAD's energies favour large dipoles more than r²SCAN's do, so it probably exaggerates differences between layers. The slab's free faces can set its gap. The melt's height is fixed by an assumed volume for each oxide, which the added thickness mostly repeats.", "note": "This is one small glass. Its step scatters from glass to glass by 0.6 to 1.2 V, depending on the layer, so only the mean of many is a prediction. A state's shares are as our DFT code divides it among the atoms, and another division would give other shares.", "caution": "Some of these results are doubtful; see the notes after them.", "zero_of_the_shifts": "The blank only adds HfO₂ to HfO₂, which should shift nothing, yet its vacuum step lies 0.26 ± 0.05 V from that of the stack with no layer, for an unknown cause. So the zero of these shifts is unsure by about that much, and those from the blank were mostly more negative than the measured ones. This layer's mean shift is negative from the blank and positive from the stack with no layer, so the calculation doesn't show which way it moves a threshold.", "threshold_shift_of_all_cells_V": {"mean": -0.26, "standard_error": 0.074, "cells": 127, "mean_from_the_stack_with_no_layer": 0.009}, "r2SCAN": {"vacuum_step_hafnia_less_silica_eV": -1.138, "slab_gap_eV": 4.112, "highest_filled_state_shares": {"O": 0.95, "Si": 0.0, "Hf": 0.04, "Ta": 0.01, "Pr": 0.0}, "lowest_empty_state_shares": {"O": 0.41, "Si": 0.0, "Hf": 0.51, "Ta": 0.08, "Pr": 0.0}, "threshold_shift_V": 0.371, "largest_force_left_eV_per_angstrom": 0.116, "dopants": {"Pr": {"effective_coordination_number": 5.07, "oxygen_bond_angstrom": 2.416, "share_of_its_oxygens_on_Si": 0.44, "share_of_its_oxygens_on_Hf": 0.22}, "Ta": {"effective_coordination_number": 4.66, "oxygen_bond_angstrom": 1.911, "share_of_its_oxygens_on_Si": 0.4, "share_of_its_oxygens_on_Hf": 0.32}}, "Si_O_Si_bridges": 41, "oxygens_on_one_Si": 14, "O_O_bonds": 0}, "structure_from_the_learned_potentials": {"cell_angstrom": [10.5, 10.5, 30.0], "elements": "O Si Si O O Si Si O O Si O O O O O O Si Si O O O O O Si O O O O O Si O O Si Si Si O O O O O Si O Si O O Si O Si O O O O O O Si Si Si O Si O Si O O O O O Si Si Si O O O O O Hf O O O O O Hf O Hf O Hf O O O O Hf O O O O O Hf O Hf Hf O Hf O O Hf Hf O O O O Hf O O Hf O O Hf Hf O Hf Hf O Hf Hf O O O Hf O O O O Hf O Hf O O Hf Hf O O O O O O O O O Ta O Ta O Pr O O O Ta Ta O O O O O Ta O Pr Ta O O O O", "tags": "10001001011011011111001100001111101001110010110010011001110010110010011122221221212122121122222112222121121211221221121211111121211221122211111111111111111111111111111111", "positions_angstrom": [[10.13, 9.884, 12.302], [0.858, 0.258, 6.676], [0.683, 7.931, 6.328], [0.767, 7.976, 7.958], [6.98, 0.089, 14.05], [5.648, 7.048, 6.583], [1.409, 3.101, 6.741], [2.539, 4.756, 12.902], [6.904, 7.275, 5.531], [0.789, 9.767, 13.443], [0.128, 8.658, 14.418], [8.52, 2.298, 8.204], [5.392, 10.467, 11.958], [2.729, 2.414, 13.791], [2.857, 6.079, 8.048], [2.118, 9.205, 12.714], [1.118, 5.404, 12.605], [5.53, 0.659, 13.487], [8.886, 7.738, 11.425], [1.988, 8.714, 10.17], [10.346, 3.455, 6.483], [1.143, 9.414, 5.794], [4.622, 0.347, 14.778], [9.249, 9.304, 11.113], [4.306, 6.373, 5.927], [8.108, 4.556, 6.982], [7.948, 8.412, 7.615], [8.141, 2.042, 5.73], [7.887, 10.108, 11.348], [7.704, 2.639, 9.626], [8.206, 5.282, 11.986], [2.344, 4.76, 10.16], [4.949, 6.358, 11.484], [8.178, 8.204, 5.994], [6.454, 0.049, 10.749], [1.36, 10.481, 8.199], [1.685, 6.778, 5.8], [3.027, 2.41, 10.893], [6.181, 9.463, 9.572], [4.902, 4.862, 12.115], [8.206, 0.493, 6.284], [6.148, 6.028, 7.731], [9.018, 3.892, 12.23], [6.993, 0.261, 7.379], [1.259, 6.808, 11.776], [2.327, 8.028, 11.625], [1.627, 2.932, 8.328], [8.802, 3.104, 6.807], [9.948, 9.491, 9.696], [5.395, 8.51, 7.312], [6.852, 3.969, 9.233], [8.628, 2.908, 10.956], [4.678, 6.227, 9.89], [9.749, 0.4, 6.798], [2.838, 5.842, 6.454], [2.658, 3.251, 9.544], [7.904, 6.495, 10.987], [6.443, 7.025, 11.495], [6.639, 9.308, 8.047], [1.596, 1.596, 6.108], [1.704, 9.873, 17.706], [2.412, 4.269, 6.168], [3.819, 7.444, 11.929], [6.642, 1.49, 10.04], [9.667, 7.594, 5.805], [8.064, 9.692, 5.289], [3.59, 5.31, 9.217], [0.899, 9.18, 9.049], [7.376, 5.182, 8.299], [8.142, 6.138, 9.413], [6.867, 4.125, 15.933], [4.038, 3.778, 8.796], [4.624, 6.581, 22.899], [4.294, 8.331, 24.71], [3.145, 10.081, 24.284], [7.103, 4.831, 24.664], [8.495, 5.126, 20.467], [9.547, 8.334, 24.707], [7.146, 10.085, 22.705], [9.108, 9.856, 18.465], [0.482, 1.332, 23.178], [9.566, 6.98, 16.027], [5.738, 4.831, 23.186], [8.752, 7.003, 18.706], [3.148, 3.081, 24.282], [1.851, 4.837, 24.66], [1.945, 0.535, 16.635], [7.151, 6.575, 22.703], [5.784, 1.442, 21.075], [6.772, 10.178, 20.574], [4.622, 3.081, 22.891], [4.62, 10.084, 22.9], [9.873, 6.585, 22.894], [1.849, 1.332, 24.65], [9.546, 4.837, 24.711], [2.347, 10.115, 20.576], [5.864, 9.861, 18.865], [8.402, 6.582, 24.287], [5.736, 1.334, 23.189], [9.544, 1.327, 24.706], [8.4, 3.082, 24.292], [8.336, 8.733, 20.706], [1.896, 3.085, 22.698], [1.452, 3.0, 20.501], [2.928, 4.675, 17.599], [7.152, 3.082, 22.706], [1.372, 3.887, 18.644], [9.872, 3.086, 22.902], [0.657, 1.131, 21.141], [6.398, 4.667, 17.765], [9.866, 10.082, 22.889], [7.105, 8.331, 24.656], [10.035, 4.995, 19.043], [1.896, 10.079, 22.697], [1.9, 6.581, 22.698], [7.986, 3.088, 20.684], [7.473, 6.878, 20.463], [4.291, 1.336, 24.71], [4.635, 8.068, 19.08], [3.148, 6.58, 24.285], [3.465, 6.411, 18.848], [4.739, 3.155, 20.304], [2.218, 6.347, 20.512], [4.679, 5.606, 16.504], [0.712, 4.866, 21.116], [3.104, 1.634, 20.343], [0.487, 4.836, 23.183], [3.272, 8.269, 20.686], [1.853, 8.334, 24.654], [4.64, 3.758, 18.357], [0.684, 8.772, 21.031], [8.4, 10.081, 24.286], [7.102, 1.336, 24.665], [9.84, 10.134, 20.319], [5.862, 8.247, 20.956], [4.293, 4.827, 24.705], [0.486, 8.335, 23.179], [5.734, 8.333, 23.186], [0.787, 6.546, 19.238], [6.852, 3.14, 19.085], [5.918, 4.569, 21.111], [0.743, 8.66, 17.102], [8.344, 0.996, 20.655], [3.135, 4.371, 20.595], [5.276, 2.249, 13.029], [8.029, 1.687, 16.255], [2.849, 3.174, 16.301], [8.61, 3.301, 15.753], [0.088, 4.297, 12.009], [3.731, 3.273, 12.503], [0.98, 0.001, 19.035], [7.977, 8.537, 14.036], [4.916, 8.392, 16.947], [5.921, 7.487, 14.396], [8.7, 3.399, 13.745], [9.208, 8.29, 17.442], [4.548, 7.229, 15.582], [6.214, 6.507, 18.879], [9.845, 3.08, 19.906], [0.102, 2.897, 15.712], [2.781, 7.597, 15.015], [8.836, 4.391, 17.452], [0.904, 7.05, 15.442], [1.594, 5.826, 16.634], [6.156, 0.176, 16.531], [1.695, 1.993, 15.395], [3.068, 9.459, 18.506], [7.802, 8.918, 16.337], [0.931, 0.661, 14.158], [0.504, 5.88, 14.038]]}, "structure_after_r2SCAN": {"cell_angstrom": [10.5, 10.5, 30.0], "elements": "O Si Si O O Si Si O O Si O O O O O O Si Si O O O O O Si O O O O O Si O O Si Si Si O O O O O Si O Si O O Si O Si O O O O O O Si Si Si O Si O Si O O O O O Si Si Si O O O O O Hf O O O O O Hf O Hf O Hf O O O O Hf O O O O O Hf O Hf Hf O Hf O O Hf Hf O O O O Hf O O Hf O O Hf Hf O Hf Hf O Hf Hf O O O Hf O O O O Hf O Hf O O Hf Hf O O O O O O O O O Ta O Ta O Pr O O O Ta Ta O O O O O Ta O Pr Ta O O O O", "tags": "10001001011011011111001100001111101001110010110010011001110010110010011122221221212122121122222112222121121211221221121211111121211221122211111111111111111111111111111111", "positions_angstrom": [[10.202, 9.984, 12.139], [0.858, 0.258, 6.676], [0.683, 7.931, 6.328], [0.767, 7.976, 7.958], [6.959, 0.086, 13.992], [5.648, 7.048, 6.583], [1.409, 3.101, 6.741], [2.592, 4.774, 12.922], [6.904, 7.275, 5.531], [0.769, 9.79, 13.349], [0.03, 8.668, 14.257], [8.52, 2.298, 8.204], [5.366, 10.476, 11.924], [2.714, 2.381, 13.663], [2.857, 6.079, 8.048], [2.124, 9.2, 12.69], [1.172, 5.39, 12.546], [5.513, 0.667, 13.447], [8.941, 7.742, 11.417], [1.995, 8.74, 10.158], [10.346, 3.455, 6.483], [1.143, 9.414, 5.794], [4.593, 0.352, 14.725], [9.26, 9.311, 11.059], [4.306, 6.373, 5.927], [8.108, 4.556, 6.982], [7.948, 8.412, 7.615], [8.141, 2.042, 5.73], [7.868, 10.044, 11.356], [7.719, 2.646, 9.621], [8.281, 5.296, 11.953], [2.416, 4.728, 10.165], [4.99, 6.375, 11.454], [8.178, 8.204, 5.994], [6.455, 0.045, 10.744], [1.36, 10.481, 8.199], [1.685, 6.778, 5.8], [3.102, 2.371, 10.827], [6.176, 9.466, 9.566], [4.942, 4.883, 12.074], [8.206, 0.493, 6.284], [6.148, 6.028, 7.731], [9.079, 3.896, 12.183], [6.993, 0.261, 7.379], [1.334, 6.78, 11.698], [2.364, 8.036, 11.596], [1.627, 2.932, 8.328], [8.802, 3.104, 6.807], [9.907, 9.471, 9.616], [5.395, 8.51, 7.312], [6.852, 3.969, 9.233], [8.674, 2.918, 10.918], [4.707, 6.233, 9.862], [9.749, 0.4, 6.798], [2.838, 5.842, 6.454], [2.708, 3.23, 9.506], [7.959, 6.5, 10.962], [6.496, 7.033, 11.457], [6.639, 9.308, 8.047], [1.596, 1.596, 6.108], [1.644, 9.907, 17.587], [2.412, 4.269, 6.168], [3.874, 7.486, 11.882], [6.678, 1.486, 10.052], [9.667, 7.594, 5.805], [8.064, 9.692, 5.289], [3.624, 5.305, 9.195], [0.899, 9.18, 9.049], [7.376, 5.182, 8.299], [8.166, 6.141, 9.388], [6.86, 4.216, 15.825], [4.062, 3.786, 8.726], [4.548, 6.642, 22.768], [4.218, 8.391, 24.579], [3.069, 10.142, 24.153], [7.026, 4.892, 24.533], [8.414, 5.173, 20.373], [9.471, 8.394, 24.576], [7.069, 10.145, 22.574], [9.029, 9.865, 18.33], [0.405, 1.392, 23.047], [9.522, 6.983, 15.904], [5.662, 4.891, 23.055], [8.672, 7.022, 18.584], [3.072, 3.141, 24.151], [1.774, 4.897, 24.529], [1.927, 0.588, 16.548], [7.075, 6.636, 22.572], [5.726, 1.502, 20.948], [6.695, 10.233, 20.448], [4.545, 3.142, 22.76], [4.544, 10.144, 22.769], [9.796, 6.645, 22.764], [1.773, 1.392, 24.519], [9.47, 4.897, 24.58], [2.27, 10.164, 20.458], [5.776, 9.936, 18.743], [8.325, 6.642, 24.156], [5.66, 1.394, 23.058], [9.468, 1.388, 24.575], [8.323, 3.143, 24.162], [8.258, 8.78, 20.576], [1.82, 3.146, 22.567], [1.371, 3.046, 20.369], [2.86, 4.713, 17.494], [7.075, 3.142, 22.575], [1.3, 3.943, 18.521], [9.796, 3.146, 22.771], [0.58, 1.169, 21.009], [6.327, 4.727, 17.649], [9.789, 10.142, 22.758], [7.029, 8.391, 24.525], [9.973, 5.06, 18.955], [1.82, 10.139, 22.566], [1.824, 6.641, 22.567], [7.923, 3.126, 20.554], [7.398, 6.92, 20.344], [4.214, 1.396, 24.579], [4.565, 8.109, 18.961], [3.072, 6.641, 24.154], [3.396, 6.457, 18.737], [4.66, 3.215, 20.188], [2.141, 6.417, 20.385], [4.615, 5.646, 16.378], [0.636, 4.93, 20.978], [3.027, 1.68, 20.218], [0.41, 4.896, 23.052], [3.201, 8.324, 20.574], [1.776, 8.394, 24.524], [4.583, 3.818, 18.241], [0.61, 8.816, 20.912], [8.323, 10.141, 24.155], [7.026, 1.396, 24.534], [9.765, 10.171, 20.184], [5.787, 8.305, 20.824], [4.216, 4.888, 24.574], [0.409, 8.395, 23.048], [5.658, 8.393, 23.055], [0.713, 6.63, 19.108], [6.801, 3.204, 18.959], [5.827, 4.636, 20.982], [0.686, 8.712, 16.951], [8.274, 1.036, 20.502], [3.053, 4.42, 20.452], [5.297, 2.263, 13.003], [7.963, 1.74, 16.2], [2.824, 3.231, 16.171], [8.581, 3.336, 15.684], [0.156, 4.268, 11.947], [3.762, 3.28, 12.444], [0.905, 0.03, 18.906], [7.93, 8.509, 13.918], [4.88, 8.412, 16.828], [5.876, 7.468, 14.278], [8.721, 3.404, 13.679], [9.173, 8.297, 17.325], [4.488, 7.265, 15.457], [6.142, 6.556, 18.758], [9.78, 3.128, 19.802], [0.082, 2.906, 15.616], [2.718, 7.648, 14.89], [8.838, 4.414, 17.351], [0.858, 7.079, 15.318], [1.558, 5.876, 16.517], [6.174, 0.142, 16.439], [1.675, 2.021, 15.298], [2.993, 9.464, 18.375], [7.767, 8.897, 16.209], [0.9, 0.669, 14.094], [0.476, 5.892, 13.93]]}, "notes_on_the_results": {"known_limit": "Where our DFT code holds a lanthanide's 4f shell in the core, it uses pslibrary's PAW files with an added f projector. That projector was set by agreement with VASP, so a repeat in VASP isn't wholly independent. "}, "run_times": ["melt and quench of 2 cells with the learned potential PET-MAD, 64 runs (170 atoms): 3,091 to 5,997 s each on 4 vCPUs (AMD EPYC, Intel Xeon).", "r²SCAN relaxation in our DFT code, 128 runs (170 atoms): 136 to 836 s each on 16 vCPUs (AMD EPYC, Intel Xeon).", "HSE06 single point in our DFT code, 4 runs (170 atoms): 491 to 578 s each on 16 vCPUs (AMD EPYC)."]}